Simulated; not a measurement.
{"formula": "CaMg9Zn2", "space_group": "I4_1/amd", "property": "Bader charges", "method": {"name": "r²SCAN, with Bader's analysis of the density", "program": "our DFT code", "known_error": "In our tests on over 100 crystals, our DFT code's and VASP's mean charges of an element differed by 0.01 e in the median, and by about 0.3 e at most, in perchlorates, where our DFT code's match a calculation with all the electrons."}, "notes": ["A Bader charge is not an oxidation state: in a salt it's usually smaller, and in an alloy it also counts how the atoms share the space.", "Our own script averages the atoms' charges, and gives any maximum of the density on a bond between two like atoms of a non-metal or metalloid to those atoms.", "Electrons between the atoms, as in an electride, count as an atom's unless the density has a maximum there."], "caution": "Some of these results are doubtful; see the notes after them.", "values": {"mean_charges_e": {"Ca": 1.34, "Mg": null, "Zn": -4.05}, "mean_basin_volumes_Å3": {"Ca": 18.4, "Mg": 13.9, "Zn": 55.9}, "electrons_outside_the_atoms_per_formula_unit": null}, "structure": {"origin_choice": 2, "cell": {"a": 11.966, "c": 7.55}, "sites": [["Ca", "4a", 0, 0.75, 0.125], ["Mg", "4b", 0, 0.25, 0.375], ["Mg", "32i", 0.1229, 0.0518, 0.1866], ["Zn", "8d", 0, 0, 0.5]], "relaxed_in": "r²SCAN", "starting_structure": "a calculated one from the Alexandria database"}, "ground_state": {"method": "r²SCAN", "program": "our DFT code", "energy_above_hull_meV_per_atom": 11, "magnetic_order": "none"}, "notes_on_the_results": {"notes": ["The density has maxima away from the nuclei, whose 1.41 electrons per formula unit belong to no atom.", "Some are so faint that a small change of the density could remove them. Mg has +0.91 e with them and about +0.75 without, so its charge is not settled.", "The basins leave out 6% of the cell, where the density is under 0.001 electrons per bohr³ or belongs to no atom."]}, "run_times": {"this_property": ["Our DFT code, r²SCAN single point with Bader charges (24 atoms, 180 k-points): 35 s on 16 vCPUs (Intel Xeon)."]}}